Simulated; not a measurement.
{"formula": "TaAs", "space_group": "I4_1md", "property": "surface energy and work function", "of": {"face": "(0 0 1)", "terminations": ["As, with Ta at 0.97 Å beneath it as cut", "Ta, with As at 0.97 Å beneath it as cut"]}, "method": {"name": "r²SCAN on a slab", "program": "our DFT code", "known_error": "In our r²SCAN tests, work functions were 0.2 eV too low on average and up to 0.7 (37 faces of 16 crystals), and five elements' mean surface energies within 21% of measurement; compounds' are untested."}, "notes": ["The surface stress is rough: in our test on one face of a metal, it went from 0.8 to 1.9 N/m with the mesh and the thickness.", "The cut breaks 16.9 Ta–As (2.61 Å) and 16.9 Ta–Ta (3.40 Å) bonds per nm², for the two new faces together.", "The slab's two sides differ, so its energy and stress are their means, and any pair of numbers is in the order of the terminations.", "The slab is bare and stoichiometric. A learned potential (PET-OMat) chose its cut and starting positions, from which r²SCAN relaxed it, with its middle held. A reconstruction may have been missed, and no other thickness was tried.", "The values leave out spin–orbit coupling."], "caution": "The crystal's structure or ground state is in some doubt; see the notes after the results.", "values": {"mean_surface_energy_J_per_m2": 2.32, "work_function_eV": [5.43, 4.25], "mean_tensile_surface_stress_averaged_over_directions_N_per_m": 1.5, "outer_atoms_move_out_from_slab_middle_A": [{"As": 0.1}, {"Ta": -0.18}]}, "structure": {"cell": {"a": 3.442, "c": 11.713}, "sites": [["Ta", "4a", 0, 0, 0], ["As", "4a", 0, 0, 0.4174]], "relaxed_in": "r²SCAN", "starting_structure": "a calculated one from the Materials Project", "slab": {"atoms": 12, "thickness_A": 17.6, "surface_cell": {"a": 3.44, "b": 3.44, "gamma": 90.0}}}, "ground_state": {"method": "r²SCAN", "program": "our DFT code", "energy_above_hull_meV_per_atom": 0, "magnetic_order": "none"}, "notes_on_the_results": {"notes": ["The remaining notes are on the crystal's structure and ground state.", "Only estimates put some other structures of this formula higher, so one may still be lower. They rest partly on a stored DFT result in VASP's r²SCAN, shifted by a fit to the scale of our DFT code's r²SCAN, and partly on a structure that a learned potential relaxed, and DFT didn't.", "The ground state's bands, in r²SCAN, touch or overlap only slightly, and that functional can close a real gap."]}, "run_times": {"this_property": ["The learned potential PET-OMat, screening and relaxations of candidate slabs, 3 runs (at most 112 atoms): from 20 s (1 face) to 89 s (12 faces) on 16 vCPUs, summing to 2.6 min.", "Our DFT code, r²SCAN relaxation in a fixed cell, 4 runs (cell with vacuum): from 96 s (12 atoms, 121 k-points, 6 steps) to 23 min (24 atoms, 55 k-points, 20 steps) on 16 vCPUs, summing to 57 min.", "Our DFT code, r²SCAN single point, 5 runs: from 21 s (12 atoms, 256 k-points, cell with vacuum) to 5.7 min (40 atoms, 72 k-points, cell with vacuum) on 16 vCPUs, summing to 9.9 min.", "Our DFT code, r²SCAN single point, 3 runs (4 atoms): from 50 s (3,072 k-points) to 2.1 min (2,912 k-points) on 4 vCPUs (AMD EPYC), summing to 4.6 min.", "Together these used 19 vCPU-hours.", "These runs were for 4 cuts of its faces together."]}}